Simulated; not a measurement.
{"formula": "Sr6Fe(CN2)2N3", "space_group": "P2_12_12", "property": "a calculation that gave no result", "of": {"calculation": "the electrons' response", "settings": {"functional": "hse06"}}, "method": {"name": "the electrons' response in HSE06, for the crystal as relaxed in r²SCAN", "program": "dft"}, "notes": ["The remaining notes are on the crystal's structure and ground state.", "r²SCAN can choose the wrong magnetic order, or give one to a crystal that really has none."], "caution": "The crystal's structure or ground state is in some doubt; see the notes after the results.", "structure": {"cell": {"a": 9.91, "b": 14.722, "c": 3.851}, "sites": [["Sr", "4c", 0.0712, 0.3903, 0.4457], ["Sr", "4c", 0.099, 0.8333, 0.9858], ["Sr", "4c", 0.244, 0.5572, 0.9459], ["Fe", "2a", 0, 0, 0.5181], ["C", "4c", 0.2266, 0.2195, 0.6794], ["N", "2b", 0, 0.5, 0.9384], ["N", "4c", 0.1333, 0.2484, 0.8591], ["N", "4c", 0.1681, 0.9448, 0.5221], ["N", "4c", 0.1712, 0.6922, 0.4713]], "relaxed_in": "r²SCAN", "starting_structure": "a measured one from the Crystallography Open Database"}, "ground_state": {"method": "r²SCAN", "program": "dft", "energy_above_hull_meV_per_atom": 0, "magnetic_order": "antiferromagnetic", "kind_of_order_is_decided_in_this_method": false}, "notes_on_the_results": {"notes": ["It was stopped before it finished.", "The remaining notes are on the crystal's structure and ground state.", "Without a U, the gap in r²SCAN of a compound with moments on an open d shell can be several times too narrow."]}, "run_times": {"this_calculation": ["HSE06 single point (64 atoms, 8 k-points, spin-polarised): 7.0 min on 16 vCPUs (AMD EPYC).", "HSE06 DFPT permittivity and Born charges with their ground state, unfinished (64 atoms, 8 k-points, spin-polarised): 12 h on 32 vCPUs (AMD EPYC).", "Together these used 385 vCPU-hours."]}}